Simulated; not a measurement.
{"formula": "Sr2YGaCr2O7", "space_group": "Ima2", "property": "electric field gradients and quadrupole couplings", "method": {"name": "r²SCAN+U (U = 1 eV on Cr)", "program": "dft", "known_error": "In our tests on 74 crystals, none a known magnet or with a U, 83 quadrupole couplings lay typically 10% from the measured ones, but small ones can be far off, and in four salts with nearly degenerate d orbitals Fe's Mössbauer splittings were mostly 1.6 to 3 times too large."}, "notes": ["The gradients are for atoms at rest. Vzz is the tensor's principal value of largest size. A coupling is the size of eQVzz/h, for the isotope's tabulated quadrupole moment Q (Stone, IAEA, INDC(NDS)-0833, 2021). A site's number counts its element's sites in the structure's order.", "The gradients are those of the magnetic state, whose order, uneven filling of the orbitals or slight distortion can give a site a gradient or an asymmetry that the structure's symmetry forbids. Where it makes a site's atoms differ, the largest is given. An NQR line leaves out the hyperfine field of that order, which would split it.", "The remaining notes are on the crystal's structure and ground state.", "In our tests on oxides, the gap in r²SCAN with a U missed measured ones by 0.5 eV on average, and was about as often too wide as too narrow.", "r²SCAN+U can choose the wrong magnetic order, or give one to a crystal that really has none."], "caution": "Some of these results are doubtful; see the notes after them.", "values": {"sites": {"Sr": {"Vzz_1e21_V_per_m2": -3.64, "asymmetry": 0.91, "isotope": "87Sr", "quadrupole_coupling_size_MHz": 26.9, "highest_NQR_line_MHz": 4.16}, "Y": {"Vzz_1e21_V_per_m2": -2.76, "asymmetry": 0.2}, "Ga": {"Vzz_1e21_V_per_m2": -9.22, "asymmetry": 0.13, "Vzz_axis": "along a", "isotope": "69Ga", "quadrupole_coupling_size_MHz": 38.1, "highest_NQR_line_MHz": 19.1}, "Cr": {"Vzz_1e21_V_per_m2": 4.3, "asymmetry": 0.14, "isotope": "53Cr", "quadrupole_coupling_size_MHz": 15.6, "highest_NQR_line_MHz": 7.83}, "O1": {"Vzz_1e21_V_per_m2": 7.09, "asymmetry": 0.79, "isotope": "17O", "quadrupole_coupling_size_MHz": 4.39, "highest_NQR_line_MHz": 1.2}, "O2": {"Vzz_1e21_V_per_m2": 3.76, "asymmetry": 0.3, "isotope": "17O", "quadrupole_coupling_size_MHz": 2.33, "highest_NQR_line_MHz": 0.687}, "O3": {"Vzz_1e21_V_per_m2": 3.53, "asymmetry": 0.4, "isotope": "17O", "quadrupole_coupling_size_MHz": 2.18, "highest_NQR_line_MHz": 0.636}, "O4": {"Vzz_1e21_V_per_m2": 7.33, "asymmetry": 0.17, "isotope": "17O", "quadrupole_coupling_size_MHz": 4.54, "highest_NQR_line_MHz": 1.35}}}, "structure": {"cell": {"a": 22.565, "b": 5.592, "c": 5.477}, "sites": [["Sr", "8c", 0.1524, 0.0198, 0], ["Y", "4a", 0, 0, 0.0059], ["Ga", "4b", 0.25, 0.5703, 0.9692], ["Cr", "8c", 0.0686, 0.5009, 0.0086], ["O", "4b", 0.25, 0.6297, 0.6281], ["O", "8c", 0.0646, 0.2265, 0.2348], ["O", "8c", 0.0675, 0.7252, 0.2843], ["O", "8c", 0.1757, 0.0473, 0.5298]], "relaxed_in": "r²SCAN+U (U = 1 eV on Cr)", "starting_structure": "a calculated one from the Materials Project"}, "ground_state": {"method": "r²SCAN+U", "program": "dft", "energy_above_hull_meV_per_atom": 58, "magnetic_order": "antiferromagnetic"}, "notes_on_the_results": {"notes": ["By Löwdin's projections, Ga's p orbital along the axis of Vzz holds 0.48 electrons, and the two across it 0.43 each on average. These counts move charge from anions to cations, so they compare only between sites with like neighbours, and to about 0.03 electron. In our tests an imbalance of under 0.2 electron followed the gradient poorly.", "Where the asymmetry is near 1, Vzz's sign and axis say little."]}, "run_times": {"this_property": ["r²SCAN+U single point with electric field gradients (26 atoms, 128 k-points, spin-polarised): 78 s on 16 vCPUs (AMD EPYC).", "r²SCAN+U single point (26 atoms, 128 k-points, spin-polarised): 1.9 min on 16 vCPUs (AMD EPYC).", "Together these used 51 vCPU-minutes."]}}